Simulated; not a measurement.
{"formula": "Cu2GeS3", "space_group": "Cc", "property": "relaxed structure and ground state", "method": {"name": "PBEsol", "program": "dft", "in_general": "The crystal is relaxed with density functional theory in a plane-wave PAW code, using PBEsol, a GGA functional, with spin. DFT starts from a learned potential's guess (PET-MAD or PET-OMat) where that lies near the starting structure, and from the starting structure too where the guess goes far. A few collinear magnetic orders are tried wherever a moment survives, and the relaxation keeps the starting symmetry unless such an order lowers it. All this is at 0 K, for perfectly ordered crystals, without zero-point energy, spin–orbit coupling, a Hubbard U or long-range dispersion forces."}, "structure": {"cell": {"a": 6.383, "b": 11.123, "c": 6.416, "beta": 109.22}, "sites": [["Cu", "4a", 0, 0.0838, 0], ["Cu", "4a", 0.006, 0.2529, 0.5005], ["Ge", "4a", 0.0203, 0.4119, 0.019], ["S", "4a", 0.3775, 0.0838, 0.1306], ["S", "4a", 0.3808, 0.25, 0.629], ["S", "4a", 0.3893, 0.4149, 0.1268]], "relaxed_in": "PBEsol", "starting_structure": "a calculated one from the Materials Project", "before_relaxation": {"space_group": "Cc", "cell": {"a": 6.418, "b": 11.203, "c": 6.44, "beta": 109.07}, "sites": [["Cu", "4a", 0, 0.085, 0], ["Cu", "4a", 0.0053, 0.2519, 0.5002], ["Ge", "4a", 0.0206, 0.4126, 0.0192], ["S", "4a", 0.3801, 0.0823, 0.1335], ["S", "4a", 0.3818, 0.2471, 0.6272], ["S", "4a", 0.3846, 0.4156, 0.1247]]}}, "values": {"volume_Å3_per_atom": 17.92, "density_g_per_cm3": 4.57, "formation_energy_eV_per_atom": -0.362, "band_gap_eV": 0.13, "least_direct_gap_eV": 0.16, "magnetic_order": "none"}, "notes_on_the_results": {"notes": ["Relaxed Cu₂GeS₃: space group Cc, 12 atoms in the primitive cell, 17.92 Å³ per atom, 4.57 g/cm³", "Neighbours: Cu1 has 4 S (1 at 2.25, 2 at 2.26 and 1 at 2.28 Å) [CuS₄ tetrahedron]. Cu2 has 4 S (1 at 2.25 and 3 at 2.26 Å) [CuS₄ tetrahedron]. Ge has 4 S at 2.22 to 2.36 Å [GeS₄ tetrahedron, angles 105 to 114°]. S1 has 2 Cu at 2.26 and 2.28 Å and 2 Ge at 2.33 and 2.36 Å. S2 has 1 Ge at 2.22 Å and 3 Cu (1 at 2.25 and 2 at 2.26 Å). S3 has 1 Ge at 2.23 Å and 3 Cu (1 at 2.25 and 2 at 2.26 Å). The shortest Cu–Ge distance is 3.56 Å, Cu–Cu 3.64 Å and Ge–Ge 3.76 Å.", "Formation energy: −0.362 eV per atom, from fcc Cu (space group Fm-3m), Ge (space group Fd-3m) and orthorhombic S₈ (space group Fddd).", "Magnetism: no moments survive from a start with parallel spins.", "Band gap (PBEsol): 0.13 eV, indirect, from a point near k = (0.06, 0, −0.01) to Γ. At their nearest, the two edges' k-points lie 0.06 Å⁻¹ apart. The least direct gap is 0.16 eV, at Γ. Here k is in the reciprocal axes of the conventional cell."]}, "run_times": {"this_calculation": ["PBEsol single point, 5 runs (12 atoms): from 13 s (4×4×4 k-mesh, light settings) to 42 s (192 k-points) on 4 vCPUs (AMD EPYC), summing to 1.8 min.", "PBEsol relaxation (12 atoms, 100 k-points, 6 steps): 7 s on 16 vCPUs (AMD EPYC).", "PBEsol single point with band energies (12 atoms, 5×5×5 k-mesh, bands at 193 k-points): 12 s on 16 vCPUs (AMD EPYC).", "PBEsol single point with band energies, 3 runs (12 atoms, 5×5×5 k-mesh): from 15 s (bands at 24 k-points) to 32 s (bands at 15 k-points) on 4 vCPUs (AMD EPYC), summing to 65 s.", "Together these used 17 vCPU-minutes."]}}